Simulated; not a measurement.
{"formula": "Y2Ni3AgGe4", "space_group": "P-4m2", "property": "optical response and colour of a metal", "method": {"name": "r²SCAN", "program": "dft", "known_error": "In our tests on 21 metals, its reflectance near 633 nm missed the measured one by 4 percentage points in the median, but by 19 to 28 in copper, TiN and AuAl₂, and in an earlier test by 38 in VN."}, "notes": ["The spectrum is that of independent particles, without local fields or spin–orbit coupling. The free electrons' damping isn't calculated, but taken as 0.1 eV. The transitions between bands are smeared by 0.1 eV, and their lifetimes, which would smooth peaks and dips, are left out.", "A reflectance is a flat surface's at normal incidence, and the colour is that of its mirror reflection in daylight. They and ε are means over polarisations. The film is free-standing and has that mean ε, and the sunlight is AM1.5G. The sphere is far smaller than the wavelength, and a value for a range is a mean over photon energy.", "The lowest plasmon is taken as the first energy at which ε₁ rises through zero with an ε₂ under 2, or under 5 if that zero is sharp. The strongest peak of energy loss can lie far higher. Over 8 eV ε₁ often grazes zero, so the plasmon can be many eV wide, and another zero could have counted. Its energy hasn't been tested against measurement."], "structure": {"cell": {"a": 4.11, "c": 9.842}, "sites": [["Y", "2g", 0, 0.5, 0.2582], ["Ni", "1a", 0, 0, 0], ["Ni", "2g", 0, 0.5, 0.6169], ["Ag", "1b", 0.5, 0.5, 0], ["Ge", "1c", 0.5, 0.5, 0.5], ["Ge", "1d", 0, 0, 0.5], ["Ge", "2g", 0, 0.5, 0.8514]], "relaxed_in": "r²SCAN", "starting_structure": "a guess, made by putting other elements into a known structure and scaling its cell"}, "values": {"unscreened_plasma_energy_of_free_electrons_eV": 4.92, "least_unscreened_plasma_energy_over_polarisations_eV": 4.14, "polarisation_of_plasmon_and_onset": "across c", "lowest_plasmon_eV": 16.06, "interband_onset_eV": null, "reflectance_percent": {"450 nm": 44, "550 nm": 43, "633 nm": 50, "650 nm": 52}, "permittivity_at_633_nm": {"ε1": -2.1, "ε2": 12}, "interband_ε2": {"0.5 eV": 35, "0.75 eV": 32, "1 eV": 28, "1.25 eV": 23, "1.5 eV": 18, "2 eV": 12, "3 eV": 11, "5 eV": 9.2}, "plasmonic_quality_−ε1/ε2_at_633_nm": 0.17, "colour_CIELAB": {"L*": 73, "a*": 4, "b*": 0, "C*": 4}, "sunlight_absorbed_by_an_opaque_piece_percent": 43, "daylight_through_a_10_nm_film_percent": 35, "width_of_hyperbolic_range_eV": 0.0, "absorption_of_a_small_sphere_in_water_um2_per_um3": {"400 to 700 nm": 19, "700 to 1350 nm": 6.7}, "mean_interband_ε2_from_800_to_2500_nm": 27}, "ground_state": {"method": "r²SCAN", "program": "dft", "energy_above_hull_meV_per_atom": 46, "magnetic_order": "none"}, "notes_on_the_results": {"notes": ["The free electrons' plasma energy is 4.92 eV (5.3 across c and 4.1 along c). The plasmon is given for light polarised across c, where the crystal conducts best. That polarisation's ε₁ first rises through zero at 2.06 eV, but with an ε₂ of 13 that is too damped to count as a plasmon. The lowest zero that is sharp, or has little loss, is the plasmon at 16.06 eV.", "For light polarised across c, the ε₂ of the transitions between bands is already over 1 at 0.3 eV, the lowest energy that is looked at, so no onset is given. A clear window, in which it stays under 1 just above the plasmon, is looked for only where the plasmon lies under 5 eV.", "At 633 nm, depending on the polarisation, it reflects 49% across c and 53% along c, a contrast of 5 points by the unrounded values.", "The absorption of a small sphere of it in water has no strong, clear peak between 0.5 and 5 eV, but rises to 52 μm² per μm³ by 5 eV. The sphere's plasmon needs ε₁ near −3.5 and a small ε₂.", "From 3.89 eV to 4.71 eV, ε₁ is negative for one polarisation and positive for another, and that is the widest of several such stretches. But to count as hyperbolic it has to be larger in size than ε₂ in both, and no such range is 0.05 eV wide. Within that stretch it comes nearest at 4.48 eV, where ε is 2.7 + 11i across c and −1.5 + 8.7i along c."]}, "run_times": {"this_property": ["r²SCAN single point with independent-particle optics (10 atoms, 384 k-points, 192-point k-mesh for the optics, 153 bands, k·p interpolation between the k-points): 90 s on 4 vCPUs (AMD EPYC)."]}}